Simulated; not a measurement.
{"formula": "Ti2FeRh", "space_group": "Fm-3m", "property": "magnetic moments under pressure", "method": {"name": "r²SCAN, from cells of slightly less and more volume with the shape and atoms relaxed, at 0 K", "program": "dft", "known_error": "In our tests of r²SCAN on three strongly magnetic metals, the net moment's fall with pressure was within 12% of the measured one in two of them, but three times too small in YFe₂, and in 29 crystals whose d ln m/d ln V was 1 or more, another meta-GGA found no magnetic order in half, and typically differed by a factor of two in the rest."}, "notes": ["The remaining notes are on the crystal's structure and ground state.", "r²SCAN puts the magnetic metals Cr, Fe and Co too low in energy beside many of their compounds, so one that has been made can seem unstable, most of all where that element is among its competing phases.", "r²SCAN can give a metal moments that are too large, or that the real one lacks, and can choose the wrong order."], "values": {"log_moment_slope_with_log_volume": 2.9, "hydrostatic_bulk_modulus_GPa": 169}, "structure": {"cell": {"a": 6.094}, "sites": [["Ti", "8c", 0.25, 0.25, 0.25], ["Fe", "4a", 0, 0, 0], ["Rh", "4b", 0.5, 0.5, 0.5]], "relaxed_in": "r²SCAN", "starting_structure": "a calculated one from the Alexandria database"}, "ground_state": {"method": "r²SCAN", "program": "dft", "energy_above_hull_meV_per_atom": 34, "magnetic_order": "ferromagnetic"}, "notes_on_the_results": {"notes": ["With 2% less and more volume (steps of 0.02 in ln V), and the shape and atoms relaxed, in the same magnetic order, the pressure changes by +3.52 and −3.22 GPa, which is a bulk modulus of 169 GPa.", "The integral of the spin density's size, which is 0.89 μB per atom, changes by −5.78% when squeezed and by +5.80% when stretched, so d ln m/d ln V is 2.90. The net moment changes by −0.008 and +0.006 μB per formula unit.", "The remaining notes are on the crystal's structure and ground state.", "The crystal lies 34 meV per atom above another structure of this formula, one from Alexandria in space group P4/mmm."]}, "run_times": {"this_property": ["r²SCAN relaxation in a fixed cell, 3 runs (4 atoms, 16×16×16 k-mesh, spin-polarised, 1 step): 8 to 9 s each on 16 vCPUs (Intel Xeon), summing to 25 s."]}}